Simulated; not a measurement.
{"fragment": "CH", "formula": "CH", "covered_by": "Si*, 9 in the cell, or 7.8 a nm²", "face": "NiSi(111)", "about": "Part of a network of reactions for the thermal atomic layer deposition of NiSi on itself. The slab was cut from the crystal at rev-vdW-DF2's lattice (a = 5.156, b = 3.364, c = 5.600 Å), and is 8.2 Å thick, with its lowest 57% of atoms held and Ni and Si outermost. In rev-vdW-DF2 it had the lowest surface energy, by only 1 to 3%, of 39 endings of 9 low-index faces that aren't polar, each in its smallest cell, at chemical potentials midway between those of the film's equilibria with its two neighbouring solids. In rev-vdW-DF2's tests of this slab with Cl, CO and an adatom, a finer k-mesh than the energies' moved an energy of adsorption by up to 0.01 eV (0.8%), a wider cell (where the site was the same) by 0.009 eV (0.7%), and more held layers by 0.03 eV (2.3%), where the percentages are of those energies' mean size.", "method": "Plane-wave PAW DFT in our DFT code. rev-vdW-DF2 made the structures and vibrations, from starts that learned potentials proposed, and r²SCAN+rVV10, optB88-vdW and RPBE are single points on those structures. optB88-vdW is close kin to rev-vdW-DF2, so their agreement shows little. RPBE has no dispersion, so it binds large fragments too weakly, to the slab and to each other. A star marks what is adsorbed. Energies are electronic, with no zero-point energy unless they say so. PET-MAD ran with D3 dispersion. The slab is Ni42Si48, with its lowest 51 atoms held, in a cell of 1.16 nm² by 25 Å, with a dipole correction. Its k-mesh is 2×2 shifted for structures and 3×3 shifted for energies, which are extrapolated from a Gaussian smearing of 0.2 eV. Each energy had a search for lower electronic states. rev-vdW-DF2's also tested for a magnet, and the other methods have spin only where it found one. In a bond or a structure the slab's atoms are marked (s) and the layer's (l), and z is from the slab's highest atom under the layer alone. Atoms count as bonded within 1.22 times the sum of their covalent radii plus 0.1 Å, and hollows of different stacking aren't told apart. Wavenumbers are with the slab held still, so by the reduced mass the stretch of a bond to one of its atoms is too low, by up to about half where that atom is much the lighter. The layer is held still too, so the stretch of a heavy atom's bond to one of its light atoms can be several times too low. The layer serves as the surface. Its atoms stay near their places in the lowest arrangement found in which all touch the slab, and none of the slab's moves by over about 1.8 Å. Each energy is taken against that layer alone. Whatever the equation names is added to the whole layer. Whether such a layer would form, or last at a process's temperature, isn't tested here.", "the_layer_alone_in_rev-vdW-DF2": {"copies_by_their_bonds": {"Si to 1 Ni and 3 Si": 2, "Si to 1 Ni and 1 Si": 2, "Si to 2 Ni and 3 Si": 2, "Si to 1 Ni and 2 Si": 1, "Si to 2 Ni and 1 Si": 1, "Si to 3 Si": 1}, "contacts_of_bonding_length_between_copies": {"Si–Si": 8}}, "known_errors": ["Against 9 binding energies of H, O and small molecules on Ru, Rh and Ir, derived from measurements, the mean absolute error was 0.33 eV (29% of the mean size) in rev-vdW-DF2, 0.49 (43%) in r²SCAN+rVV10, 0.33 (29%) in optB88-vdW and 0.29 (25%) in RPBE. In rev-vdW-DF2, all of them were too strong. RPBE's error is mostly that of NH₃ and two alkanes, which it binds too weakly or not at all. In rev-vdW-DF2, 7 differences between them of over 0.2 eV (0.61 on average) were 25% off, and 100% had the right sign. So rev-vdW-DF2 missed our pass mark (0.2 eV and 25%, with differences under 50% off and 85% right in sign). Trends between faces are barely tested. No measured case had a halogen, a precursor or a large ligand, or was on Mo or a compound.", "That check is of clean faces. Among spectators only two values were checked, water's binding among O on Ru and CO's barrier to burning among O on Rh (with 0.44 of a layer, against the measured 0.5), and the mean absolute error was 0.18 eV (20% of the mean size) in rev-vdW-DF2, 0.33 (37%) in r²SCAN+rVV10, 0.18 (21%) in optB88-vdW and 0.27 (30%) in RPBE. These are too few for a pass.", "A lower arrangement may exist. A fragment that is no step's reactant has seldom had such a start.", "Of 161 random states and tops on covered faces, a search twice as long from another seed found one lower by over 0.1 eV for 29 (18%), by 1.12 eV at most, and only a higher one for 25. It found one for 1 of the 2 that had none.", "In 14 random cases with no spin in the narrower cells, VASP's r²SCAN+rVV10 gave the saddles' heights over their two ends within 0.008 eV of this program's on average (1.0% of their mean size), and 0.04 eV at worst."], "search": "The learned potential PET-MAD relaxed 32 starts, and then 16 changes to the lowest. Another learned potential relaxed the lowest again, with more starts. DFT relaxed 3 of the proposed structures.", "reaction": "CH4(g) → CH* + 1.5 H2(g)", "its_energy_eV": {"covered": {"rev-vdW-DF2": 0.71, "r²SCAN+rVV10": 0.83, "optB88-vdW": 0.66, "RPBE": 1.11, "range": "0.45 eV, 54% of their mean size (0.17 eV without RPBE)", "signs": "agree"}, "clean": {"rev-vdW-DF2": 0.94, "r²SCAN+rVV10": 0.95, "optB88-vdW": 0.96, "RPBE": 1.3}}, "rise_from_the_clean_face_eV": {"rev-vdW-DF2": -0.22, "r²SCAN+rVV10": -0.12, "optB88-vdW": -0.3, "RPBE": -0.19, "range": "0.18 eV, 87% of their mean size (0.18 eV without RPBE)", "signs": "agree"}, "in_rev-vdW-DF2": {"bonded": "C to 3 Si", "bonded_on_the_clean_face": "C to 1 Ni and 3 Si", "bonds_to_the_slab_Å": {"C1–Si(s)": [1.89], "C1–Si(l)": [1.91, 1.93]}, "own_bonds_Å": {"C1–H2": 1.1}, "bader_charge_e": -1.89, "bader_charges_e": {"C1": -1.95, "H2": 0.06}, "work_function_eV": {"the_layer_alone": 4.68, "with_it": 4.58}, "wavenumbers_cm-1": "492 516 601 805 894 2982", "structure_Å": "C1 0.00 0.00 1.39; H2 0.51 -0.11 2.37; Si(s) 0.94 -0.54 -0.16; Si(l) -1.84 -0.51 1.49; Si(l) -0.35 1.84 0.91"}, "notes_on_the_results": {"doubts": ["CH* moves an atom of the slab or the layer by 0.87 Å, so it doesn't simply lie on the face as that was cut."]}, "run_times": ["a search for a fragment's layers with the learned potential PET-MAD (111 atoms): 1,681 s on 16 vCPUs (AMD EPYC).", "anneals by molecular dynamics, and relaxations with a learned potential, and not DFT (99 atoms): 115 s on one shared H100.", "relaxations with a learned potential, and not DFT, 2 runs (99 to 101 atoms): 1 to 11 s each on one shared H100.", "rev-vdW-DF2 relaxation of a slab in our DFT code, 8 runs (99 to 101 atoms): 56 to 174 s each on 16 vCPUs (AMD EPYC, Intel Xeon).", "rev-vdW-DF2 single point on a slab in our DFT code, with a search for lower electronic states, 3 runs (99 to 101 atoms): 49 to 484 s each on 16 vCPUs (AMD EPYC, Intel Xeon).", "a search for a fragment's poses with the learned potential PET-MAD (101 atoms): 213 s on 16 vCPUs (Intel Xeon).", "r²SCAN+rVV10 single point on a slab in our DFT code, with a search for lower electronic states, 2 runs (99 to 101 atoms): 164 to 342 s each on 16 vCPUs (AMD EPYC, Intel Xeon).", "optB88-vdW single point on a slab in our DFT code, with a search for lower electronic states, 2 runs (99 to 101 atoms): 66 to 69 s each on 16 vCPUs (AMD EPYC).", "RPBE single point on a slab in our DFT code, with a search for lower electronic states, 2 runs (99 to 101 atoms): 45 to 141 s each on 16 vCPUs (AMD EPYC, Intel Xeon).", "rev-vdW-DF2 force constants of an adsorbate by finite differences in our DFT code (101 atoms): 444 s on 16 vCPUs (Intel Xeon)."]}